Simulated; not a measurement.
{"formula": "Mg4AuIn2", "space_group": "I4/mmm", "property": "phonon-limited electrical resistivity", "method": {"name": "Harmonic phonons and their coupling to the electrons by linear response in r²SCAN, without spin–orbit coupling, and then the Boltzmann equation, whose result our own script scales to the converged plasma energy", "program": "dft", "known_error": "In our tests it gave 0.35 to 1.6 times the measured resistivities of 37 compounds, and typically 0.85 times."}, "notes": ["The mesh of phonons stands for a supercell 12 Å wide. The electrons' smearing of 0.4 eV, with which the phonons were calculated, can hide a weak charge-density wave. For the sums over the Fermi surface, the phonons and their coupling were interpolated onto a much denser mesh.", "The resistivity that is given without an axis is the inverse of the conductivity's mean over directions, the mean free path is a mean too, and the plasma energy a root mean square.", "Spin–orbit coupling is left out, which may matter with Au.", "In our tests on 20 superconductors, λ in r²SCAN was typically 1.5 times the value inferred from experiment."], "caution": "Some of these results are doubtful; see the notes after them.", "structure": {"cell": {"a": 4.58, "c": 14.794}, "sites": [["Mg", "8g", 0, 0.5, 0.1034], ["Au", "2a", 0, 0, 0], ["In", "4e", 0, 0, 0.2524]], "relaxed_in": "r²SCAN", "starting_structure": "a calculated one from the Alexandria database"}, "values": {"resistivity_300K_microohm_cm": 7.8, "resistivity_by_axis_300K_microohm_cm": {"a": 6.6, "c": 12}, "resistivity_rise_300K_percent_per_K": 0.35, "resistivity_77K_microohm_cm": 1.5, "resistivity_of_8nm_wire_along_best_of_three_axes_300K_microohm_cm": 17, "current_weighted_mean_free_path_300K_nm": 17, "drude_lifetime_300K_fs": 13, "electronic_thermal_conductivity_by_wiedemann_franz_300K_W_per_m_K": 94, "plasma_energy_eV": 6.9, "plasma_energy_by_axis_eV": {"a": 7.5, "c": 5.5}, "root_mean_square_fermi_speed_1e6_m_per_s": 1.17, "states_of_both_spins_at_fermi_level_per_eV_per_atom": 0.3, "electron_phonon_coupling_lambda": 0.34, "transport_electron_phonon_coupling": 0.32, "phonon_energy_below_which_half_of_the_transport_coupling_lies_meV": 10, "phonon_energy_below_which_half_of_the_resistivity_at_77K_lies_meV": 9.7}, "ground_state": {"method": "r²SCAN", "program": "dft", "energy_above_hull_meV_per_atom": 9, "magnetic_order": "none"}, "notes_on_the_results": {"notes": ["In μΩ cm, the resistivity is 1207 times the transport coupling, λ_tr, over the square of the plasma energy in eV, times 0.97 for how fully 300 K excites the phonons, and times 0.98 for the rest: the current favours the states that scatter least, and the bands change within kT of the Fermi level. The rise with temperature and the value at 77 K are by Ziman's formula, which at 77 K lay 10 to 80% above the full Boltzmann equation in our tests.", "The wire is a square one along a, the best of three directions at right angles, whose walls scatter every electron diffusely. Wires in other directions may differ: in our two tests on cubic metals, they gave up to 7% more in NiAl, and about twice as much in ReO₃.", "The mean free path isn't scaled to the converged plasma energy, and its convergence with the mesh for the Fermi surface wasn't checked. With an eighth of the points on the mesh for the Fermi surface, the resistivity comes out within 1%, and the wire's differs by 1%. The full mesh's density of states is within 3% of the converged one. The phonons' own mesh wasn't refined. The phonons were calculated directly at none of the wavevectors that would double the primitive cell, so an instability there could be missed."]}, "run_times": {"this_property": ["r²SCAN single point, 2 runs (7 atoms): 7 s (75 k-points) and 13 s (576 k-points) on 4 vCPUs (Intel Xeon).", "r²SCAN relaxation (7 atoms, 243 k-points, 8 steps): 26 s on 4 vCPUs (Intel Xeon).", "r²SCAN relaxation (7 atoms, 576 k-points, 7 steps): 11 s on 16 vCPUs (Intel Xeon).", "r²SCAN DFPT electron–phonon coupling with its ground state, Boltzmann resistivity and Eliashberg equations (7 atoms, 243 k-points, 9-point q-mesh, 4,608-point fine k- and q-mesh): 23 min on 60 vCPUs (Intel Xeon).", "Together these used 23 vCPU-hours."]}}